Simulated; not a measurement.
{"fragment": "Ru(hfac)2(CO)2", "formula": "RuC12H2O6F12", "covered_by": "H*, 8 in the cell, or 5.0 a nm²", "abbreviations": {"hfac": "hexafluoroacetylacetonate, C5HO2F6"}, "face": "Ru(0001)", "about": "Part of a network of reactions for the thermal atomic layer deposition of Ru on itself. The slab was cut from the crystal at rev-vdW-DF2's lattice (a = 2.711, c = 4.276 Å), and is 6.4 Å thick, with its lowest 50% of atoms held. In rev-vdW-DF2's tests of this slab with Cl, CO and an adatom, a finer k-mesh than the energies' moved an energy of adsorption by up to 0.01 eV (0.5%), a wider cell (where the site was the same) by 0.01 eV (0.6%), and more held layers by 0.07 eV (3.3%), where the percentages are of those energies' mean size.", "method": "Plane-wave PAW DFT in our DFT code. rev-vdW-DF2 made the structures and vibrations, from starts that learned potentials proposed, and r²SCAN+rVV10, optB88-vdW and RPBE are single points on those structures. optB88-vdW is close kin to rev-vdW-DF2, so their agreement shows little. RPBE has no dispersion, so it binds large fragments too weakly, to the slab and to each other. A star marks what is adsorbed. Energies are electronic, with no zero-point energy unless they say so. PET-MAD ran with D3 dispersion. The slab is Ru100, with its lowest 50 atoms held, in a cell of 1.59 nm² by 27.5 Å, with a dipole correction. Its k-mesh is 2×2 shifted for structures and 3×3 shifted for energies, which are extrapolated from a Gaussian smearing of 0.2 eV. Each energy had a search for lower electronic states. rev-vdW-DF2's also tested for a magnet, and the other methods have spin only where it found one. In a bond or a structure the slab's atoms are marked (s) and the layer's (l), and z is from the slab's highest atom under the layer alone. Atoms count as bonded within 1.22 times the sum of their covalent radii plus 0.1 Å, and hollows of different stacking aren't told apart. Wavenumbers are with the slab held still, so by the reduced mass the stretch of a bond to one of its atoms is too low, by up to about half where that atom is much the lighter. The layer is held still too, so the stretch of a heavy atom's bond to one of its light atoms can be several times too low. The layer's copies are spectators, and whatever the equation names is added to them. Every structure has that same count, which stay whole on the slab but are arranged anew, and its energy is taken against the layer alone, as its own search arranged it, which needn't be the lowest way. What is added can squeeze the spectators into the rest of a small cell, which can cost more than on a wide face at this coverage. Only a metal atom that is added, bare or in a complex, may bond to spectators, and not if one of its ligands is their like. Any other bond to one counts as another species, and so as another step. Whether such a layer would form, or last at a process's temperature, isn't tested here.", "the_layer_alone_in_rev-vdW-DF2": {"copies_by_their_bonds": {"H to 3 Ru": 8}}, "known_errors": ["Against 9 binding energies of H, O and small molecules on Ru, Rh and Ir, derived from measurements, the mean absolute error was 0.33 eV (29% of the mean size) in rev-vdW-DF2, 0.49 (43%) in r²SCAN+rVV10, 0.33 (29%) in optB88-vdW and 0.29 (25%) in RPBE. In rev-vdW-DF2, all of them were too strong. RPBE's error is mostly that of NH₃ and two alkanes, which it binds too weakly or not at all. In rev-vdW-DF2, 7 differences between them of over 0.2 eV (0.61 on average) were 25% off, and 100% had the right sign. So rev-vdW-DF2 missed our pass mark (0.2 eV and 25%, with differences under 50% off and 85% right in sign). Trends between faces are barely tested. No measured case had a halogen, a precursor or a large ligand, or was on Mo or a compound.", "In all 26 whole reactions that were checked against tabulated enthalpies (of metal halides, carbonyls and RuO₄), all four methods put the way from the gaseous precursor to the film too far uphill, by a mean 1.6 to 1.9 eV a molecule (47% to 57% of the mean size). Their spread doesn't show this error, and how it's shared among the steps is unknown.", "That check is of clean faces. Among spectators only two values were checked, water's binding among O on Ru and CO's barrier to burning among O on Rh (with 0.44 of a layer, against the measured 0.5), and the mean absolute error was 0.18 eV (20% of the mean size) in rev-vdW-DF2, 0.33 (37%) in r²SCAN+rVV10, 0.18 (21%) in optB88-vdW and 0.27 (30%) in RPBE. These are too few for a pass.", "A lower arrangement may exist. A fragment that is no step's reactant has seldom had such a start.", "Of 161 random states and tops on covered faces, a search twice as long from another seed found one lower by over 0.1 eV for 29 (18%), by 1.12 eV at most, and only a higher one for 25. It found one for 1 of the 2 that had none.", "In 14 random cases with no spin in the narrower cells, VASP's r²SCAN+rVV10 gave the saddles' heights over their two ends within 0.008 eV of this program's on average (1.0% of their mean size), and 0.04 eV at worst."], "search": "The learned potential PET-MAD relaxed 56 starts, and then 96 changes to the lowest. The starts brought the free molecule down onto the layer or into a hole in it, or took its poses from the clean face, so a lower form may lie behind a barrier. One more had DFT's state on the clean face, held while the spectators settled. Another learned potential relaxed the lowest again. DFT relaxed 5 of the proposed structures.", "reaction": "Ru(hfac)2(CO)2(g) → Ru(hfac)2(CO)2*", "its_energy_eV": {"covered": {"rev-vdW-DF2": -3.08, "r²SCAN+rVV10": -4.16, "optB88-vdW": -3.23, "RPBE": 1.41, "range": "5.57 eV, 188% of their mean size (1.08 eV without RPBE)", "signs": "differ, but only by RPBE's"}, "clean": {"rev-vdW-DF2": -3.35, "r²SCAN+rVV10": -4.46, "optB88-vdW": -3.48, "RPBE": 1.03}}, "rise_from_the_clean_face_eV": {"rev-vdW-DF2": 0.26, "r²SCAN+rVV10": 0.29, "optB88-vdW": 0.25, "RPBE": 0.38, "range": "0.13 eV, 44% of their mean size (0.04 eV without RPBE)", "signs": "agree"}, "entrance": "PET-MAD pressed the molecule through the layer onto the slab and lifted it off in several ways, and DFT relaxed only the highest point of the lowest one or two, with the height of its centre held and springs that keep its bonds from stretching far, which can raise it. A point whose layer then moved by over 0.8 Å is passed over, so the easiest way in may be lower. It lay 3.3 Å from the slab, and at -0.50 eV against the free molecule in rev-vdW-DF2. So no clear barrier over the gas was seen, but the potential may hide one further in.", "in_rev-vdW-DF2": {"bonded": "O to 1 Ru (×3); C to 1 Ru (×5)", "bonded_on_the_clean_face": "O to 1 Ru (×3); C to 1 Ru (×5)", "bonds_to_the_slab_Å": {"O6–Ru(s)": [2.21], "C7–Ru(s)": [2.18], "C8–Ru(s)": [2.24], "C10–Ru(s)": [2.2], "O11–Ru(s)": [2.11], "C22–Ru(s)": [2.34], "C24–Ru(s)": [2.19], "O25–Ru(s)": [2.04]}, "own_bonds_Å": {"Ru1–C2": 1.86, "C2–O3": 1.15, "Ru1–C4": 1.87, "C4–O5": 1.15, "Ru1–O6": 2.11, "O6–C7": 1.39, "C7–C8": 1.45, "C8–C10": 1.48, "Ru1–O11": 2.14, "C10–O11": 1.41, "C10–C12": 1.53, "C12–F13": 1.36, "C12–F14": 1.36, "C12–F15": 1.35, "C7–C16": 1.52, "C16–F17": 1.35, "C16–F18": 1.39, "C16–F19": 1.35, "Ru1–O20": 2.07, "O20–C21": 1.26, "C21–C22": 1.43, "C22–C24": 1.5, "Ru1–O25": 2.18, "C24–O25": 1.42, "C24–C26": 1.53, "C26–F27": 1.36, "C26–F28": 1.35, "C26–F29": 1.36, "C21–C30": 1.55, "C30–F31": 1.35, "C30–F32": 1.36, "C30–F33": 1.35}, "bader_charge_e": -1.77, "bader_charges_e": {"Ru1": 1.3, "C2": 0.99, "O3": -1.08, "C4": 1.0, "O5": -1.08, "O6": -1.01, "C7": 0.43, "C8": -0.12, "C10": 0.4, "O11": -1.03, "C12": 1.72, "F13": -0.62, "F14": -0.64, "F15": -0.64, "C16": 1.7, "F17": -0.64, "F18": -0.63, "F19": -0.62, "O20": -1.05, "C21": 0.82, "C22": -0.15, "C24": 0.37, "O25": -1.02, "C26": 1.7, "F27": -0.62, "F28": -0.64, "F29": -0.64, "C30": 1.77, "F31": -0.62, "F32": -0.65, "F33": -0.61}, "work_function_eV": {"the_layer_alone": 5.3, "with_it": 5.55}, "wavenumbers_cm-1": "32 40 44 50 56 61 63 67 70 74 80 87 90 97 108 115 122 129 132 152 156 177 180 183 207 232 234 239 255 258 275 279 298 339 344 355 388 396 418 434 444 450 461 466 490 493 498 498 502 514 528 529 542 552 555 567 571 592 610 624 630 657 677 685 702 734 741 764 780 781 816 871 891 942 947 957 1008 1023 1040 1043 1073 1079 1098 1100 1106 1115 1140 1155 1159 1196 1202 1214 1336 1373 1499 1990 2050 2832 3060", "to_the_nearest_spectators_Å": ["F28–H(l) 2.85", "F17–H(l) 2.87", "F15–H(l) 3.01"], "structure_Å": "Ru1 0.00 0.00 3.23; C2 0.98 0.64 4.67; O3 1.47 0.91 5.67; C4 -0.09 -1.59 4.21; O5 -0.08 -2.57 4.80; O6 1.71 -0.55 2.12; C7 2.73 0.41 2.12; C8 2.55 1.85 2.14; H9 3.38 2.41 2.58; C10 1.27 2.57 2.02; O11 0.15 1.71 1.96; C12 1.06 3.69 3.04; F13 0.80 3.23 4.29; F14 -0.01 4.48 2.72; F15 2.15 4.49 3.14; C16 3.90 -0.13 2.93; F17 4.95 0.71 3.00; F18 4.37 -1.32 2.40; F19 3.54 -0.43 4.20; O20 -1.65 1.07 3.87; C21 -2.68 1.30 3.19; C22 -3.25 0.53 2.13; H23 -4.35 0.67 2.12; C24 -2.83 -0.90 1.97; O25 -1.41 -1.03 1.93; C26 -3.37 -1.85 3.04; F27 -2.94 -1.52 4.29; F28 -4.72 -1.84 3.08; F29 -2.96 -3.13 2.83; C30 -3.43 2.55 3.72; F31 -2.66 3.65 3.62; F32 -4.59 2.79 3.06; F33 -3.74 2.37 5.02; Ru(s) 1.64 -1.19 0.01; Ru(s) 3.05 1.10 0.08; Ru(s) 1.61 3.41 0.01; Ru(s) 0.23 1.17 -0.08; Ru(s) -2.49 1.18 0.01; Ru(s) -3.72 -1.25 0.00; Ru(s) -1.06 -1.23 -0.07; H(l) -6.49 -2.74 1.04; H(l) 5.73 2.66 1.04; H(l) 1.68 6.60 1.06"}, "run_times": ["a search for a fragment's layers with the learned potential PET-MAD (138 atoms): 2,236 s on 16 vCPUs (AMD EPYC).", "anneals by molecular dynamics, and relaxations with a learned potential, and not DFT (108 atoms): 97 s on one shared H100.", "relaxations with a learned potential, and not DFT, 2 runs (108 to 141 atoms): 1 to 2 s each on one shared H100.", "rev-vdW-DF2 relaxation of a slab in our DFT code, 10 runs (108 to 141 atoms): 61 to 1,328 s each on 16 vCPUs (AMD EPYC, Intel Xeon).", "rev-vdW-DF2 single point on a slab in our DFT code, with a search for lower electronic states, 5 runs (108 atoms): 52 to 1,426 s each on 16 vCPUs (AMD EPYC, Intel Xeon).", "a search for a fragment's poses with the learned potential PET-MAD (133 atoms): 2,227 s on 16 vCPUs (AMD EPYC).", "a search for a fragment's poses among spectators with the learned potential PET-MAD (141 atoms): 2,308 s on 16 vCPUs (Intel Xeon).", "a search for spectators' places around a held fragment with the learned potential PET-MAD (141 atoms): 101 s on 16 vCPUs (Intel Xeon).", "r²SCAN+rVV10 single point on a slab in our DFT code, with a search for lower electronic states, 4 runs (108 to 141 atoms): 393 to 1,317 s each on 16 vCPUs (AMD EPYC, Intel Xeon).", "optB88-vdW single point on a slab in our DFT code, with a search for lower electronic states, 4 runs (108 to 141 atoms): 87 to 718 s each on 16 vCPUs (AMD EPYC, Intel Xeon).", "RPBE single point on a slab in our DFT code, with a search for lower electronic states, 4 runs (108 to 141 atoms): 66 to 441 s each on 16 vCPUs (AMD EPYC, Intel Xeon).", "a run of our DFT code that needed more memory, 3 runs (141 atoms): 288 to 419 s each on 16 vCPUs (AMD EPYC).", "rev-vdW-DF2 single point on a slab in our DFT code, with a search for lower electronic states, 3 runs (141 atoms): 559 to 1,020 s each on 32 vCPUs (AMD EPYC, Intel Xeon).", "rev-vdW-DF2 force constants of an adsorbate by finite differences in our DFT code, 6 runs (141 atoms): 1,373 to 3,382 s each on 16 vCPUs (AMD EPYC, Intel Xeon).", "rev-vdW-DF2 relaxation with a molecule's height held in our DFT code, with the learned potential PET-MAD choosing the steps, 2 runs (141 atoms): 529 to 1,515 s each on 16 vCPUs (AMD EPYC, Intel Xeon)."]}